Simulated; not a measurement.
{"formula": "Bi2Te3", "space_group": "P-3m1", "property": "band gap under pressure", "method": {"name": "r²SCAN+rVV10, from cells of slightly less and more volume with the shape and atoms relaxed, at 0 K", "program": "dft", "known_error": "In our tests of r²SCAN on nine mostly stiff crystals without moments, the gap's dE/d ln V was on average 1.0 eV from the measured one and its dE/dP 7 meV per GPa, though a soft crystal's error per GPa can be many times that."}, "notes": ["Its molecules, chains or layers are only weakly bound to one another, so the modulus, and any slope per GPa, is rough.", "The remaining notes are on the crystal's structure and ground state.", "The ground state's two gaps alone don't show whether spin–orbit coupling has inverted the bands.", "Without spin–orbit coupling, the gap in r²SCAN+rVV10 of a compound of Pb, Bi or Po can be far wider than the real one, as it is in PbTe and Bi₂Te₃.", "With spin–orbit coupling a gap in r²SCAN+rVV10 is usually too narrow, unless the bands are inverted, so it needn't be nearer the real one than the gap without."], "caution": "Some of these results are doubtful; see the notes after them.", "structure": {"cell": {"a": 4.376, "c": 10.745}, "sites": [["Bi", "2d", "1/3", "2/3", 0.1907], ["Te", "1a", 0, 0, 0], ["Te", "2d", "1/3", "2/3", 0.6492]], "relaxed_in": "r²SCAN+rVV10", "starting_structure": "a calculated one from the Alexandria database"}, "values": {"gap_slope_with_pressure_meV_per_GPa": -103, "gap_slope_with_log_volume_eV": 2.85, "least_direct_gap_slope_with_log_volume_eV": 2.85, "hydrostatic_bulk_modulus_GPa": 27.6}, "measured": ["Measured on Bi2Te3 (alpha, rhombohedral tetradymite, R-3m): bulk modulus 32.5 GPa.", "Measured on Bi2Te3 (R-3m): bulk modulus 37.4 GPa (at room temperature).", "Measured on Bi2Te3 (R-3m): pressure slope of the gap -20 meV/GPa."], "ground_state": {"method": "r²SCAN+rVV10", "program": "dft", "energy_above_hull_meV_per_atom": 0, "band_gap_eV": 0.86, "band_gap_with_spin_orbit_eV": 0.1, "magnetic_order": "none"}, "notes_on_the_results": {"notes": ["With 2% less and more volume (steps of 0.02 in ln V), and the shape and atoms relaxed, the pressure changes by +0.61 and −0.50 GPa, which is a bulk modulus of 27.6 GPa. Each 1% of volume changes a by 0.23% and c by 0.54%.", "The r²SCAN+rVV10 gap changes by −58 meV when squeezed and by +56 meV when stretched, so dE/d ln V is 2.85 eV and dE/dP is −103.2 meV per GPa.", "The gap stays direct, so the least direct gap has nearly the same slope.", "Spin–orbit coupling more than halves the gap in r²SCAN+rVV10, so these values, which leave it out, may be far off.", "The remaining notes are on the crystal's structure and ground state.", "The crystal's relaxation began in space group C2/m with 5 atoms in the primitive cell, and ended within 0.03 Å of the higher symmetry of space group P-3m1."]}, "run_times": {"this_property": ["r²SCAN+rVV10 relaxation in a fixed cell, 9 runs (5 atoms, 243 k-points): from 7 s (1 step) to 22 s (4 steps) on 16 vCPUs (AMD EPYC), summing to 1.9 min.", "r²SCAN+rVV10 single point with band energies, 3 runs (5 atoms, 120 k-points): from 11 s (bands at 49 k-points) to 12 s (bands at 64 k-points) on 4 vCPUs (AMD EPYC), summing to 34 s.", "Together these used 33 vCPU-minutes."]}}